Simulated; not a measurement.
{"formula": "Be", "space_group": "P6_3/mmc", "property": "relaxed structure and ground state", "method": {"name": "RPBE", "program": "dft", "in_general": "The crystal is relaxed with density functional theory in a plane-wave PAW code, using RPBE, a GGA functional, with spin. DFT starts from a learned potential's guess (PET-MAD or PET-OMat) where that lies near the starting structure, and from the starting structure too where the guess goes far. A few collinear magnetic orders are tried wherever a moment survives, and the relaxation keeps the starting symmetry unless such an order lowers it. All this is at 0 K, for perfectly ordered crystals, without zero-point energy, spin–orbit coupling, a Hubbard U or long-range dispersion forces."}, "structure": {"cell": {"a": 2.282, "c": 3.597}, "sites": [["Be", "2c", "1/3", "2/3", 0.25]], "relaxed_in": "RPBE", "starting_structure": "a measured one from the Crystallography Open Database", "before_relaxation": {"space_group": "P6_3/mmc", "cell": {"a": 2.285, "c": 3.584}, "sites": [["Be", "2c", "1/3", "2/3", 0.25]]}}, "values": {"volume_Å3_per_atom": 8.11, "density_g_per_cm3": 1.85, "formation_energy_eV_per_atom": 0.0, "band_gap_eV": 0.0, "magnetic_order": "none"}, "measured": ["Measured at an unlisted temperature: a = 2.285 Å and c = 3.584 Å (Acta Crystallographica, Section B 40, 169, 1984; COD 9017314). The relaxed volume is 0.1% larger."], "notes_on_the_results": {"notes": ["Relaxed Be: space group P6_3/mmc, 2 atoms in the primitive cell, 8.11 Å³ per atom, 1.85 g/cm³", "Neighbours: Be has 12 Be (6 at 2.23 and 6 at 2.28 Å) [anticuboctahedron].", "Formation energy: 0.000 eV per atom, from hcp Be (space group P6_3/mmc).", "Magnetism: no moments survive from a start with parallel spins.", "Band gap (RPBE): none, so it is a metal. The density of states at the Fermi level, averaged over about 0.1 eV, is 0.06 per eV per atom."]}, "run_times": {"this_calculation": ["RPBE single point (2 atoms, 700 k-points, spin-polarised): 1 s on 4 vCPUs (AMD EPYC).", "RPBE relaxation, 2 runs (2 atoms): 3 s (6,776 k-points, 5 steps) and 9 s (15,979 k-points, 4 steps) on 4 vCPUs.", "RPBE single point with band energies (2 atoms, 3,179 k-points, bands at 870 k-points): 2 s on 4 vCPUs (AMD EPYC).", "Together these used 60 vCPU-seconds."]}}